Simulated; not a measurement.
{"formula": "CePd2Al2", "space_group": "P4/nmm", "property": "magnetic moments under pressure", "method": {"name": "r²SCAN, from cells of slightly less and more volume with the shape and atoms relaxed, at 0 K", "program": "dft", "known_error": "In our tests of r²SCAN on three strongly magnetic metals, the net moment's fall with pressure was within 12% of the measured one in two of them, but three times too small in YFe₂, and in 29 crystals whose d ln m/d ln V was 1 or more, another meta-GGA found no magnetic order in half, and typically differed by a factor of two in the rest."}, "notes": ["The remaining notes are on the crystal's structure and ground state.", "r²SCAN leaves the 4f electron of trivalent Ce at the Fermi level, which can make an insulator a metal. A partly filled 4f shell has several states in r²SCAN, and a calculation can end in one that is up to 0.1 eV per atom above the lowest.", "r²SCAN can give a metal moments that are too large, or that the real one lacks, and can choose the wrong order."], "caution": "The crystal's structure or ground state is in some doubt; see the notes after the results.", "structure": {"origin_choice": 2, "cell": {"a": 4.372, "c": 10.081}, "sites": [["Ce", "2c", 0.25, 0.25, 0.249], ["Pd", "2a", 0.75, 0.25, 0], ["Pd", "2c", 0.25, 0.25, 0.6305], ["Al", "2b", 0.75, 0.25, 0.5], ["Al", "2c", 0.25, 0.25, 0.877]], "relaxed_in": "r²SCAN", "starting_structure": "a measured one from the Crystallography Open Database"}, "values": {"log_moment_slope_with_log_volume": 0.54, "hydrostatic_bulk_modulus_GPa": 101}, "ground_state": {"method": "r²SCAN", "program": "dft", "energy_above_hull_meV_per_atom": 7, "magnetic_order": "ferromagnetic", "kind_of_order_is_decided_in_this_method": false}, "notes_on_the_results": {"notes": ["With 2% less and more volume (steps of 0.02 in ln V), and the shape and atoms relaxed, in the same magnetic order, the pressure changes by +2.09 and −1.93 GPa, which is a bulk modulus of 101 GPa. Each 1% of volume changes a by 0.42% and c by 0.16%.", "The integral of the spin density's size, which is 0.25 μB per atom, changes by −1.23% when squeezed and by +0.92% when stretched, so d ln m/d ln V is 0.54. The net moment changes by −0.013 and +0.009 μB per formula unit.", "The remaining notes are on the crystal's structure and ground state.", "The magnetic order is undecided, since the lowest states are too close to rank with confidence."]}, "run_times": {"this_property": ["r²SCAN relaxation in a fixed cell, 8 runs (10 atoms, 486 k-points, spin-polarised): from 53 s (2 steps) to 8.9 min (5 steps) on 16 vCPUs (AMD EPYC), summing to 25 min.", "r²SCAN relaxation in a fixed cell, with its SCF unconverged, 2 runs (10 atoms, 486 k-points, spin-polarised): 2.0 to 2.1 min each on 16 vCPUs (AMD EPYC).", "Together these used 7.9 vCPU-hours."]}}